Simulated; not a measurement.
{"formula": "C16H18Br2N2Zn", "space_group": "P2_1/m", "property": "electric field gradients and quadrupole couplings", "method": {"name": "r²SCAN+rVV10", "program": "dft", "known_error": "In our tests on 74 crystals, 83 quadrupole couplings of various elements lay typically 10% from the measured ones, and within 25% four times in five, though small ones can be far off."}, "notes": ["The gradients are for atoms at rest. Vzz is the tensor's principal value of largest size. A coupling is the size of eQVzz/h, for the isotope's tabulated quadrupole moment Q (Stone, IAEA, INDC(NDS)-0833, 2021). A site's number counts its element's sites in the structure's order.", "Our tests had no ²H, and no ¹⁴N in a molecule. Where water or a CH₃, NH₃ or NH₄ group turns, a measured coupling is an average, and can be far smaller."], "caution": "Some of these results are doubtful; see the notes after them.", "structure": {"cell": {"a": 9.177, "b": 7.455, "c": 12.313, "beta": 97.32}, "sites": [["N", "2e", 0.0206, 0.25, 0.0797], ["N", "2e", 0.2099, 0.25, 0.9326], ["H", "2e", 0.011, 0.25, 0.4439], ["H", "2e", 0.0842, 0.25, 0.6232], ["H", "2e", 0.1368, 0.25, 0.2812], ["H", "2e", 0.3521, 0.25, 0.6962], ["H", "2e", 0.4233, 0.25, 0.8973], ["H", "2e", 0.506, 0.25, 0.5153], ["H", "2e", 0.5946, 0.25, 0.2405], ["H", "2e", 0.7183, 0.25, 0.078], ["H", "2e", 0.8477, 0.25, 0.9501], ["H", "2e", 0.8983, 0.25, 0.7564], ["H", "4f", 0.1133, 0.5748, 0.4516], ["H", "4f", 0.2683, 0.0397, 0.5179], ["H", "4f", 0.2812, 0.5804, 0.3956], ["H", "4f", 0.4903, 0.6316, 0.6089], ["Zn", "2e", 0.2476, 0.25, 0.0983], ["C", "2e", 0.0176, 0.25, 0.2725], ["C", "2e", 0.0154, 0.25, 0.7835], ["C", "2e", 0.065, 0.25, 0.895], ["C", "2e", 0.1192, 0.25, 0.7105], ["C", "2e", 0.2675, 0.25, 0.75], ["C", "2e", 0.3087, 0.25, 0.8627], ["C", "2e", 0.5513, 0.25, 0.4374], ["C", "2e", 0.7189, 0.25, 0.4605], ["C", "2e", 0.7134, 0.25, 0.2511], ["C", "2e", 0.7841, 0.25, 0.1578], ["C", "2e", 0.7921, 0.25, 0.3562], ["C", "2e", 0.9377, 0.25, 0.1678], ["C", "2e", 0.9455, 0.25, 0.3643], ["C", "2e", 0.9651, 0.25, 0.978], ["C", "4f", 0.2325, 0.5817, 0.4722], ["Br", "4f", 0.3547, 0.5148, 0.17]], "relaxed_in": "r²SCAN+rVV10", "starting_structure": "a measured one from the Crystallography Open Database"}, "values": {"sites": {"N1": {"Vzz_1e21_V_per_m2": -6.86, "asymmetry": 0.15, "isotope": "14N", "quadrupole_coupling_size_MHz": 3.39, "highest_NQR_line_MHz": 2.67}, "N2": {"Vzz_1e21_V_per_m2": -6.42, "asymmetry": 0.05, "isotope": "14N", "quadrupole_coupling_size_MHz": 3.17, "highest_NQR_line_MHz": 2.42}, "H1": {"Vzz_1e21_V_per_m2": 2.94, "asymmetry": 0.06, "isotope": "2H", "quadrupole_coupling_size_MHz": 0.203, "highest_NQR_line_MHz": 0.156}, "H2": {"Vzz_1e21_V_per_m2": 2.91, "asymmetry": 0.05, "isotope": "2H", "quadrupole_coupling_size_MHz": 0.201, "highest_NQR_line_MHz": 0.153}, "H3": {"Vzz_1e21_V_per_m2": 2.82, "asymmetry": 0.1, "isotope": "2H", "quadrupole_coupling_size_MHz": 0.195, "highest_NQR_line_MHz": 0.151}, "H4": {"Vzz_1e21_V_per_m2": 2.88, "asymmetry": 0.06, "isotope": "2H", "quadrupole_coupling_size_MHz": 0.199, "highest_NQR_line_MHz": 0.152}, "H5": {"Vzz_1e21_V_per_m2": 2.75, "asymmetry": 0.09, "isotope": "2H", "quadrupole_coupling_size_MHz": 0.19, "highest_NQR_line_MHz": 0.146}, "H6": {"Vzz_1e21_V_per_m2": 2.81, "asymmetry": 0.03, "isotope": "2H", "quadrupole_coupling_size_MHz": 0.195, "highest_NQR_line_MHz": 0.147}, "H7": {"Vzz_1e21_V_per_m2": 2.82, "asymmetry": 0.08, "isotope": "2H", "quadrupole_coupling_size_MHz": 0.195, "highest_NQR_line_MHz": 0.15}, "H8": {"Vzz_1e21_V_per_m2": 2.82, "asymmetry": 0.08, "isotope": "2H", "quadrupole_coupling_size_MHz": 0.195, "highest_NQR_line_MHz": 0.15}, "H9": {"Vzz_1e21_V_per_m2": 2.6, "asymmetry": 0.08, "isotope": "2H", "quadrupole_coupling_size_MHz": 0.18, "highest_NQR_line_MHz": 0.139}, "H10": {"Vzz_1e21_V_per_m2": 2.79, "asymmetry": 0.07, "isotope": "2H", "quadrupole_coupling_size_MHz": 0.193, "highest_NQR_line_MHz": 0.148}, "H11": {"Vzz_1e21_V_per_m2": 2.83, "asymmetry": 0.03, "isotope": "2H", "quadrupole_coupling_size_MHz": 0.195, "highest_NQR_line_MHz": 0.148}, "H12": {"Vzz_1e21_V_per_m2": 2.81, "asymmetry": 0.03, "isotope": "2H", "quadrupole_coupling_size_MHz": 0.194, "highest_NQR_line_MHz": 0.147}, "H13": {"Vzz_1e21_V_per_m2": 2.71, "asymmetry": 0.02, "isotope": "2H", "quadrupole_coupling_size_MHz": 0.187, "highest_NQR_line_MHz": 0.142}, "H14": {"Vzz_1e21_V_per_m2": 2.75, "asymmetry": 0.03, "isotope": "2H", "quadrupole_coupling_size_MHz": 0.19, "highest_NQR_line_MHz": 0.144}, "Zn": {"Vzz_1e21_V_per_m2": 4.1, "asymmetry": 0.65, "isotope": "67Zn", "quadrupole_coupling_size_MHz": 12.1, "highest_NQR_line_MHz": 3.39}, "C1": {"Vzz_1e21_V_per_m2": 2.93, "asymmetry": 0.27}, "C2": {"Vzz_1e21_V_per_m2": 3.4, "asymmetry": 0.14}, "C3": {"Vzz_1e21_V_per_m2": -2.3, "asymmetry": 0.96}, "C4": {"Vzz_1e21_V_per_m2": 3.75, "asymmetry": 0.1}, "C5": {"Vzz_1e21_V_per_m2": 3.24, "asymmetry": 0.05}, "C6": {"Vzz_1e21_V_per_m2": 3.52, "asymmetry": 0.79}, "C7": {"Vzz_1e21_V_per_m2": 0.64, "asymmetry": 0.26}, "C8": {"Vzz_1e21_V_per_m2": -0.44, "asymmetry": 0.7}, "C9": {"Vzz_1e21_V_per_m2": 3.22, "asymmetry": 0.17}, "C10": {"Vzz_1e21_V_per_m2": 2.83, "asymmetry": 0.18}, "C11": {"Vzz_1e21_V_per_m2": 3.31, "asymmetry": 0.16}, "C12": {"Vzz_1e21_V_per_m2": -2.72, "asymmetry": 0.04}, "C13": {"Vzz_1e21_V_per_m2": 2.64, "asymmetry": 0.23}, "C14": {"Vzz_1e21_V_per_m2": 3.67, "asymmetry": 0.45}, "C15": {"Vzz_1e21_V_per_m2": 0.63, "asymmetry": 0.72}, "Br": {"Vzz_1e21_V_per_m2": 24.8, "asymmetry": 0.09, "Vzz_axis": "towards a neighbouring Zn", "isotope": "79Br", "quadrupole_coupling_size_MHz": 185, "highest_NQR_line_MHz": 92.5}}}, "ground_state": {"method": "r²SCAN+rVV10", "program": "dft", "energy_above_hull_meV_per_atom": 152, "magnetic_order": "none"}, "notes_on_the_results": {"notes": ["Among the atoms of Br, Vzz lies along 2 different directions.", "By Löwdin's projections, Br's p orbital along the axis of Vzz holds 1.77 electrons, and the two across it 1.95 each on average. These counts move charge from anions to cations, so they compare only between sites with like neighbours, and to about 0.03 electron. In our tests an imbalance of under 0.2 electron followed the gradient poorly.", "Where the asymmetry is near 1, Vzz's sign and axis say little.", "The remaining notes are on the crystal's structure and ground state.", "In our tests on crystals of molecules, so narrow a gap in r²SCAN+rVV10 was typically 25 to 40% narrower than HSE06's, which may itself be too narrow."]}, "run_times": {"this_property": ["r²SCAN+rVV10 single point with electric field gradients (78 atoms, 48 k-points): 41 s on 16 vCPUs (Intel Xeon).", "r²SCAN+rVV10 single point (78 atoms, 48 k-points): 28 s on 16 vCPUs (AMD EPYC).", "Together these used 18 vCPU-minutes."]}}